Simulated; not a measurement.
{"formula": "Li3Cr2TiO6", "space_group": "P-1", "property": "relaxed structure and formation energy", "method": {"name": "r²SCAN+U (U = 1 eV on Cr and 1.4 eV on Ti)", "program": "dft", "known_error": "On oxides and halides with a U in our tests, it missed measured formation enthalpies by 0.03 eV per atom and volumes by 1% on average. Its competing phases and elements may have used any of our builds. Put on one zero, their energies agreed within 0.13 meV per atom in nine of ten, but about one magnetic run in fifty ended in another state."}, "notes": ["A learned potential took the relaxation's first steps, and DFT finished it. No distortion of lower symmetry was looked for, except any that an order of spins or orbitals brings, so the crystal may be unstable against one.", "The hull is built from a list of measured and predicted phases of these elements, in the same method. Most of those were relaxed by a learned potential and then loosely by DFT, which in a few left the potential's cell as it was.", "The energies of the metals with a U, and of O₂, F₂ and Cl₂, each have a shift that is fitted to measured formation enthalpies.", "A label such as Li1 counts that element's sites, in the structure's order.", "The crystal's structure is within 0.1 Å of space group C2/m.", "The formation energy is relative to bcc Li, Cr's fitted energy, Ti's fitted energy and O₂'s fitted energy.", "Its gap is called direct or indirect in the zone of the magnetic cell, which is twice as large as the crystal's primitive cell and folds its bands.", "In our tests on oxides, the gap in r²SCAN with a U missed measured ones by 0.5 eV on average, and was about as often too wide as too narrow.", "r²SCAN+U can choose the wrong magnetic order, or give one to a crystal that really has none.", "With a U, an order of the d orbitals can distort a crystal far more than it really does."], "caution": "Some of these results are doubtful; see the notes after them.", "structure": {"cell": {"a": 2.929, "b": 5.874, "c": 6.603, "alpha": 103.36, "beta": 102.76, "gamma": 90.59}, "sites": [["Li", "1a", 0, 0, 0], ["Li", "2i", 0.3317, 0.6654, 0.6569], ["Cr", "2i", 0.3279, 0.1665, 0.6649], ["Ti", "1c", 0, 0.5, 0], ["O", "2i", 0.1636, 0.599, 0.3316], ["O", "2i", 0.1796, 0.0692, 0.3462], ["O", "2i", 0.4891, 0.743, 0.0119]], "relaxed_in": "r²SCAN+U (U = 1 eV on Cr and 1.4 eV on Ti)", "before_relaxation": {"source": "a calculated one from the Materials Project", "space_group": "C2/m", "cell": {"a": 12.983, "b": 2.954, "c": 5.994, "beta": 104.06}, "sites": [["Li", "2a", 0, 0, 0], ["Li", "4i", 0.3316, 0, 0.6702], ["Cr", "4i", 0.3344, 0, 0.1673], ["Ti", "2c", 0, 0, 0.5], ["O", "4i", 0.1624, 0, 0.5956], ["O", "4i", 0.1732, 0, 0.0676], ["O", "4i", 0.4963, 0, 0.2546]]}}, "values": {"formation_energy_eV_per_atom": -2.547, "energy_above_hull_meV_per_atom": 27, "band_gap_eV": 1.27, "gap_is_direct": false, "least_direct_gap_eV": 1.38, "density_g_per_cm3": 4.15, "volume_Å3_per_atom": 8.96, "magnetic_order": "antiferromagnetic", "kind_of_order_is_decided_in_this_method": true, "net_moment_μB_per_formula_unit": 0.0, "dimensions_of_bonding": 3, "is_polar": false, "nearest_neighbours_Å": {"Ti–O": 1.99, "Cr–O": 2.0, "Li–O": 2.04}, "neighbours": {"Li1 and Li2": "6 O at 2.04 to 2.22 Å [LiO₆ octahedron, angles 85 to 95°]", "Cr": "6 O (3 at 2.00, 2 at 2.01 and 1 at 2.02 Å) [CrO₆ octahedron, angles 86 to 94°]", "Ti": "6 O (2 at 1.99, 2 at 2.07 and 2 at 2.08 Å) [TiO₆ octahedron, angles 86 to 94°]", "O1": "2 Cr at 2.00 and 2.01 Å, 3 Li (1 at 2.04, 1 at 2.14 and 1 at 2.16 Å) and 1 Ti at 2.07 Å", "O2": "3 Cr (2 at 2.00 and 1 at 2.01 Å) and 3 Li (1 at 2.11 and 2 at 2.17 Å)", "O3": "2 Ti at 1.99 and 2.08 Å, 1 Cr at 2.02 Å and 3 Li (1 at 2.09, 1 at 2.14 and 1 at 2.22 Å)"}, "shortest_distances_of_other_pairs_Å": {"Li–Li": 2.85, "Cr–Cr": 2.89, "Li–Cr": 2.89, "Ti–Ti": 2.93, "Cr–Ti": 2.93, "Li–Ti": 2.94}, "lowest_mixture_of_other_formulas": [{"formula": "LiCrO2", "space_group": "R-3m", "share_of_atoms": 0.444, "formation_energy_eV_per_atom": -2.41, "structure_is_from": "the Materials Project"}, {"formula": "Li2TiO3", "space_group": "C2/c", "share_of_atoms": 0.333, "formation_energy_eV_per_atom": -2.877, "structure_is_from": "the Materials Project"}, {"formula": "LiCrTiO4", "space_group": "Imma", "share_of_atoms": 0.194, "formation_energy_eV_per_atom": -2.797, "structure_is_from": "the Materials Project"}, {"formula": "Cr", "share_of_atoms": 0.028}], "energy_above_that_mixture_meV_per_atom": 27}, "notes_on_the_results": {"notes": ["The crystal's relaxation began in space group C2/m with 12 atoms in the primitive cell, and didn't keep that symmetry.", "Through its 6 O, Li1 shares edges with 6 Li, 4 Cr and 2 Ti, and corners with 2 Cr and 4 Ti. Through its 6 O, Li2 shares edges with 6 Li, 4 Cr and 2 Ti, and corners with 5 Cr and 1 Ti. Through its 6 O, Cr shares edges with 6 Li, 4 Cr and 2 Ti, and corners with 6 Li. Through its 6 O, Ti shares edges with 6 Li, 4 Cr and 2 Ti, and corners with 6 Li.", "The lowest calculated mixture of competing phases rests on the fitted energy of Cr, with which that metal's compounds are usually off by 0.1 eV for each of its atoms, and seldom by over 0.3. Alloys and other metal-rich compounds of Cr are left out in r²SCAN+U, and one of them might lower the mixture.", "Occupations of the d shells' natural orbitals, out of 1 for each spin, with U = 1 eV on Cr and 1.4 eV on Ti: Cr, majority 0.99, 0.98 × 2, 0.31, 0.30 and minority 0.25, 0.24, 0.12, 0.10 × 2; Ti, majority 0.94, 0.25, 0.21, 0.13, 0.12 and minority 0.23, 0.20, 0.12, 0.11, 0.09.", "The electrons with a U may settle in several states, and this is the lowest that a search found in this cell. The orbitals with a U have less symmetry than the starting structure, and the atoms were free to follow."]}, "run_times": {"relaxation_and_ground_state": ["r²SCAN+U single point, 17 runs (12 atoms): from 12 s (90 k-points, light settings) to 45 s (200 k-points, spin-polarised, light settings) on 4 vCPUs (Intel Xeon), summing to 7.7 min.", "r²SCAN+U single point, 49 runs (spin-polarised): from 5 s (24 atoms, 48 k-points, light settings) to 2.2 min (24 atoms, 240 k-points) on 16 vCPUs, summing to 17 min.", "r²SCAN+U search for the lowest filling of the orbitals, 3 runs (spin-polarised, light settings): from 37 s (24 atoms, 12 k-points) to 3.0 min (12 atoms, 30 k-points) on 4 vCPUs (Intel Xeon), summing to 5.0 min.", "r²SCAN+U relaxation, 10 runs (spin-polarised): from 17 s (12 atoms, 96 k-points, 8 steps) to 39 s (24 atoms, 48 k-points, 7 steps) on 16 vCPUs, summing to 4.9 min.", "r²SCAN+U single point (12 atoms, 96 k-points, spin-polarised): 72 s on 4 vCPUs (Intel Xeon).", "r²SCAN+U single point with band energies, 3 runs (24 atoms, 240 k-points, spin-polarised): from 41 s (bands at 30 k-points) to 44 s (bands at 15 k-points) on 16 vCPUs (Intel Xeon), summing to 2.1 min.", "Together these used 7.4 vCPU-hours."]}}